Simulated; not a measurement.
{"formula": "Ba2OSe", "space_group": "Pmn2_1", "property": "point defect", "of": {"defect": "O on Se's site"}, "method": {"name": "HSE06 supercell at one k-point, with the atoms held where r²SCAN+rVV10 left them after a search in PBEsol, and corrected for its size", "program": "VASP 6.6.1, with our DFT code for the band gap and the permittivities, and pydefect 0.10.1 for the correction", "known_error": "This sort of defect wasn't checked systematically, but donors' levels deeper than 0.1 eV were 0.3 eV from measured ones on average, and anion vacancies' 0.5 eV; it binds localised holes less deeply than our study in r²SCAN, by up to 2 eV in the widest gaps."}, "notes": ["Charges from +2 to −2 were calculated, in a supercell of 48 atoms whose images lie 10.7 Å apart. There, at one mean-value k-point, away from Γ, VASP relaxed 19 defect structures with PBEsol, and then, with r²SCAN+rVV10, the best at each charge that the defect held. A relaxation stops, often at its first step in the second functional, once it is predicted to gain under 4 meV more in the first or 8 meV in the second, and that gain is counted. One that runs out of steps may have up to 50 meV left. The size correction (after Kumagai and Oba) uses a static permittivity of 13 to 22 by axis.", "An electron that might trap itself beside it wasn't sought.", "The remaining notes are on the crystal's structure and ground state.", "The gap in r²SCAN+rVV10 is typically 20 to 30% too narrow, by our tests."], "caution": "Some of these results are doubtful; see the notes after them.", "structure": {"cell": {"a": 4.107, "b": 8.483, "c": 6.553}, "sites": [["Ba", "2a", 0, 0.07, 0], ["Ba", "2a", 0, 0.6508, 0.0856], ["O", "2a", 0, 0.1251, 0.6207], ["Se", "2a", 0, 0.6479, 0.5933]], "relaxed_in": "r²SCAN+rVV10", "starting_structure": "a calculated one from the Open Quantum Materials Database"}, "values": {"stable_charges": null, "transition_levels": null}, "ground_state": {"method": "r²SCAN+rVV10", "program": "our DFT code", "energy_above_hull_meV_per_atom": 104, "magnetic_order": "none"}, "notes_on_the_results": {"notes": ["VASP then ran HSE06 on two of the defect's structures and on the perfect cell, with the atoms held. Those are the states that were stable in r²SCAN or might become so, and the hybrid hasn't tested any other charge. The valence-band top is the perfect cell's highest level, moved by r²SCAN's step from its k-point to the true top, and the gap of 2.9 eV is HSE06's by our DFT code.", "Its levels in HSE06 aren't settled, since the study in r²SCAN, with self-interaction taken out, traps a hole on it, and the hybrid binds it less than that study does, and by under 0.6 eV if at all, on a structure from that study.", "Counting from the valence-band top, the study from r²SCAN+rVV10's energies, in the same gap, has (+1/0) at 0.38 eV. That study's energy at a charge of +1 isn't plain r²SCAN's, whose self-interaction tends to spread a carrier. The trapped hole's energy is taken from its orbital, as calculated in the same structure without that carrier.", "These further numbers aren't settled. By HSE06's own states, at +1 and 0, (+1/0) lies 0.21 eV above the valence-band top.", "The remaining notes are on the crystal's structure and ground state.", "Another structure of this formula, one built by analogy with a form of Ba₂OTe, in space group P4/nmm, lies 75 meV per atom below the crystal."]}, "run_times": {"this_property": ["Our DFT code, r²SCAN single point, 2 runs (8 atoms): 15 s (54 k-points) and 27 s (168 k-points) on 4 vCPUs (Intel Xeon).", "Our DFT code, r²SCAN single point with band energies, 3 runs (8 atoms): from 15 s (54 k-points, bands at 4 k-points) to 45 s (54 k-points, bands at 84 k-points) on 4 vCPUs (Intel Xeon), summing to 77 s.", "Our DFT code, HSE06 single point with band energies (8 atoms, 54 k-points, bands at 4 k-points): 80 s on 16 vCPUs (Intel Xeon).", "Our DFT code, r²SCAN DFPT Γ-point phonons, permittivity and Born charges with their ground state (8 atoms, 72 k-points, further k-points of its own for the field's response): 55 s on 16 vCPUs (Intel Xeon).", "pydefect, finite-size charge corrections, 25 runs: 2 to 4 s each on 4 vCPUs, summing to 65 s.", "Its runs, timed or not, include those on the perfect crystal, and the semilocal search for the defect's structures."]}}